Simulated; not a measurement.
{"formula": "Rb2NaPbCl5", "space_group": "Cmc2_1", "property": "electric field gradients and quadrupole couplings", "method": {"name": "r²SCAN+rVV10", "program": "dft", "known_error": "In our tests on 74 crystals, 83 quadrupole couplings of various elements lay typically 10% from the measured ones, and within 25% four times in five, though small ones can be far off."}, "notes": ["The gradients are for atoms at rest. Vzz is the tensor's principal value of largest size. A coupling is the size of eQVzz/h, for the isotope's tabulated quadrupole moment Q (Stone, IAEA, INDC(NDS)-0833, 2021). A site's number counts its element's sites in the structure's order.", "Spin–orbit coupling is left out, which can move the gradients at and beside Pb. In our tests it moved some heavy elements' by next to nothing, and Bi's in Bi₂Se₃ by over half.", "We haven't compared a gradient at Pb with measurement, so the known error doesn't cover it.", "The remaining notes are on the crystal's structure and ground state.", "Without spin–orbit coupling, the gap in r²SCAN+rVV10 of a halide of Tl or Pb is typically about 10% too narrow.", "With spin–orbit coupling a gap in r²SCAN+rVV10 is usually too narrow, so it needn't be nearer the real one than the gap without."], "caution": "Some of these results are doubtful; see the notes after them.", "structure": {"cell": {"a": 4.419, "b": 18.653, "c": 13.033}, "sites": [["Rb", "4a", 0, 0.1067, 0], ["Rb", "4a", 0, 0.128, 0.3945], ["Na", "4a", 0, 0.4824, 0.224], ["Pb", "4a", 0, 0.2141, 0.6862], ["Cl", "4a", 0, 0.0665, 0.6432], ["Cl", "4a", 0, 0.2806, 0.0398], ["Cl", "4a", 0, 0.3076, 0.3304], ["Cl", "4a", 0, 0.3709, 0.6925], ["Cl", "4a", 0, 0.4962, 0.9217]], "relaxed_in": "r²SCAN+rVV10", "starting_structure": "a calculated one from the Alexandria database"}, "values": {"sites": {"Rb1": {"Vzz_1e21_V_per_m2": 3.47, "asymmetry": 0.61, "isotope": "87Rb", "quadrupole_coupling_size_MHz": 11.2, "highest_NQR_line_MHz": 5.93}, "Rb2": {"Vzz_1e21_V_per_m2": 2.16, "asymmetry": 0.24, "isotope": "87Rb", "quadrupole_coupling_size_MHz": 6.98, "highest_NQR_line_MHz": 3.52}, "Na": {"Vzz_1e21_V_per_m2": 0.87, "asymmetry": 0.53, "isotope": "23Na", "quadrupole_coupling_size_MHz": 2.2, "highest_NQR_line_MHz": 1.15}, "Pb": {"Vzz_1e21_V_per_m2": 8.78, "asymmetry": 0.69}, "Cl1": {"Vzz_1e21_V_per_m2": 5.6, "asymmetry": 0.0, "Vzz_axis": "towards a neighbouring Pb", "isotope": "35Cl", "quadrupole_coupling_size_MHz": 11.1, "highest_NQR_line_MHz": 5.54}, "Cl2": {"Vzz_1e21_V_per_m2": -5.58, "asymmetry": 0.6, "Vzz_axis": "at 85° to its shortest bond (to Pb)", "isotope": "35Cl", "quadrupole_coupling_size_MHz": 11.0, "highest_NQR_line_MHz": 5.84}, "Cl3": {"Vzz_1e21_V_per_m2": -4.37, "asymmetry": 0.7, "Vzz_axis": "at 87° to its shortest bond (to Pb)", "isotope": "35Cl", "quadrupole_coupling_size_MHz": 8.64, "highest_NQR_line_MHz": 4.66}, "Cl4": {"Vzz_1e21_V_per_m2": 4.31, "asymmetry": 0.02, "Vzz_axis": "along b (along its bonds to Na and Pb)", "isotope": "35Cl", "quadrupole_coupling_size_MHz": 8.51, "highest_NQR_line_MHz": 4.25}, "Cl5": {"Vzz_1e21_V_per_m2": 0.77, "asymmetry": 0.99, "isotope": "35Cl", "quadrupole_coupling_size_MHz": 1.53, "highest_NQR_line_MHz": 0.879}}}, "ground_state": {"method": "r²SCAN+rVV10", "program": "dft", "energy_above_hull_meV_per_atom": 37, "magnetic_order": "none"}, "notes_on_the_results": {"notes": ["By Löwdin's projections, Cl1's p orbital along the axis of Vzz holds 1.80 electrons, and the two across it 1.93 each on average; Cl2's p orbital along the axis of Vzz holds 1.94 electrons, and the two across it 1.82 each on average; Cl3's p orbital along the axis of Vzz holds 1.93 electrons, and the two across it 1.82 each on average. These counts move charge from anions to cations, so they compare only between sites with like neighbours, and to about 0.03 electron. In our tests an imbalance of under 0.2 electron followed the gradient poorly.", "Where the asymmetry is near 1, Vzz's sign and axis say little.", "The remaining notes are on the crystal's structure and ground state.", "The crystal's relaxation moved far from the starting structure.", "Started from a learned potential's guess instead, DFT relaxes the crystal into another form, with space group Cmcm and 29.09 Å³ per atom, which is 5 meV per atom lower, and which the energy above the hull doesn't count."]}, "run_times": {"this_property": ["r²SCAN+rVV10 single point with electric field gradients (18 atoms, 80 k-points): 20 s on 16 vCPUs (Intel Xeon).", "r²SCAN+rVV10 single point (18 atoms, 80 k-points): 31 s on 16 vCPUs (Intel Xeon).", "Together these used 14 vCPU-minutes."]}}